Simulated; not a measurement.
{"formula": "Cu3TiTe2Se2", "space_group": "Cmm2", "property": "optical response and colour of a metal", "method": {"name": "r²SCAN", "program": "dft", "known_error": "In our tests on 21 metals, its reflectance near 633 nm missed the measured one by 4 percentage points in the median, but by 19 to 28 in copper, TiN and AuAl₂, and in an earlier test by 38 in VN."}, "notes": ["The spectrum is that of independent particles, without local fields or spin–orbit coupling. The free electrons' damping isn't calculated, but taken as 0.1 eV. The transitions between bands are smeared by 0.1 eV, and their lifetimes, which would smooth peaks and dips, are left out.", "A reflectance is a flat surface's at normal incidence, and the colour is that of its mirror reflection in daylight. They and ε are means over polarisations. The film is free-standing and has that mean ε, and the sunlight is AM1.5G. The sphere is far smaller than the wavelength, and a value for a range is a mean over photon energy. The dip is the lowest clear local minimum from 390 to 750 nm, and its place is only rough.", "r²SCAN puts the filled d bands of Cu too high, so any transitions from them begin too low, in a true metal by some tenths of an eV.", "The lowest plasmon is taken as the first energy at which ε₁ rises through zero with an ε₂ under 2, or under 5 if that zero is sharp. The strongest peak of energy loss can lie far higher. Over 8 eV ε₁ often grazes zero, so the plasmon can be many eV wide, and another zero could have counted. Its energy hasn't been tested against measurement."], "structure": {"cell": {"a": 8.253, "b": 7.988, "c": 5.836}, "sites": [["Cu", "2a", 0, 0, 0], ["Cu", "4c", 0.25, 0.25, 0.476], ["Ti", "2a", 0, 0, 0.4974], ["Te", "4d", 0.2614, 0, 0.7585], ["Se", "4e", 0, 0.242, 0.2518]], "relaxed_in": "r²SCAN", "starting_structure": "a guess, made by putting other elements into another crystal's structure, and relaxing or resizing it with learned potentials"}, "values": {"unscreened_plasma_energy_of_free_electrons_eV": 2.12, "least_unscreened_plasma_energy_over_polarisations_eV": 1.28, "polarisation_of_plasmon_and_onset": "along b", "lowest_plasmon_eV": 16.33, "interband_onset_eV": null, "reflectance_percent": {"450 nm": 32, "550 nm": 36, "633 nm": 28, "650 nm": 26}, "permittivity_at_633_nm": {"ε1": 11, "ε2": 1.5}, "dip_in_reflectance": {"wavelength_nm": 420, "reflectance_percent": 28}, "interband_ε2": {"0.5 eV": 7.9, "0.75 eV": 4.6, "1 eV": 3.4, "1.25 eV": 3.0, "1.5 eV": 2.3, "2 eV": 1.8, "3 eV": 6.4, "5 eV": 5.2}, "colour_CIELAB": {"L*": 65, "a*": -9, "b*": 3, "C*": 10}, "sunlight_absorbed_by_an_opaque_piece_percent": 69, "daylight_through_a_10_nm_film_percent": 46, "width_of_hyperbolic_range_eV": 0.47, "absorption_of_a_small_sphere_in_water_um2_per_um3": {"400 to 700 nm": 9.8, "700 to 1350 nm": 7.8}, "mean_interband_ε2_from_800_to_2500_nm": 3.8}, "ground_state": {"method": "r²SCAN", "program": "dft", "energy_above_hull_meV_per_atom": 18, "magnetic_order": "none"}, "notes_on_the_results": {"notes": ["The free electrons' plasma energy is 2.12 eV (1.3 along a, 3.1 along b and 1.5 along c). The plasmon is given for light polarised along b, where the crystal conducts best. That polarisation's ε₁ first rises through zero at 1.46 eV, but with an ε₂ of 2.8 that is too damped to count as a plasmon. With such a loss a zero counts only if its width is under a fifth of its energy, and this one's width is 0.60 eV. The lowest zero that is sharp, or has little loss, is the plasmon at 16.33 eV.", "Up to 8 eV, the mean ε₂ of the transitions between bands has local peaks of 10 at 2.4 eV and 10 at 3.4 eV. For light polarised along b, the ε₂ of the transitions between bands is already over 1 at 0.3 eV, the lowest energy that is looked at, so no onset is given. But it falls under 1 higher up. Counting only energies below 5 eV, it stays there longest from 1.72 eV, and that stretch ends at 1.94 eV. A clear window, in which it stays under 1 just above the plasmon, is looked for only where the plasmon lies under 5 eV.", "At 633 nm, by axis, ε is 13 + 1.2i along a, 6.7 + 1.2i along b and 12 + 1.9i along c. Depending on the polarisation, it reflects 33% along a, 20% along b and 30% along c, a contrast of 13 points.", "Between 0.5 and 5 eV, a small sphere of it in water absorbs with its most prominent peak at 4.29 eV, where its cross-section for each volume is 40 μm² per μm³ and ε is 1.2 + 4.5i for the polarisation that absorbs most. The sphere's plasmon needs ε₁ near −3.5 and a small ε₂.", "From 0.62 eV to 1.09 eV the crystal is hyperbolic: ε₁ is negative for one polarisation and positive for another, and in both larger in size than ε₂. The loss matters least at 0.76 eV, where ε is 5.4 + 3.7i along a, −15 + 10i along b and 4.2 + 2.9i along c. Its lower end is set by the positive ε₁, and just beyond it ε is 3.5 + 3.7i along a. Its upper end is set by the negative ε₁, and just beyond it ε is −4.7 + 4.7i along b."]}, "run_times": {"this_property": ["r²SCAN single point with independent-particle optics (8 atoms, 320 k-points, 80-point k-mesh for the optics, 126 bands, k·p interpolation between the k-points): 79 s on 4 vCPUs (AMD EPYC)."]}}